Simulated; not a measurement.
{"formula": "Ti2Ga3", "space_group": "P4/m", "property": "surface energy and work function", "of": {"face": "(1 1 0)", "terminations": ["Ti, with 2 Ga at 0.78 Å beneath it as cut", "Ga, with TiGa at 0.94 Å beneath it as cut"]}, "method": {"name": "r²SCAN on a slab", "program": "dft", "known_error": "In our r²SCAN tests, work functions were 0.2 eV too low on average and up to 0.7 (37 faces of 16 crystals), and five elements' mean surface energies within 21% of measurement; compounds' are untested."}, "notes": ["The surface stress is rough: in our test on one face of a metal, it went from 0.8 to 1.9 N/m with the mesh and the thickness.", "The slab's two sides differ, so its energy and stress are their means, and any pair of numbers is in the order of the terminations.", "The slab is bare and stoichiometric. A learned potential (PET-OMat) chose its cut and starting positions, from which r²SCAN relaxed it, with its middle held. A reconstruction may have been missed, and no other thickness was tried."], "caution": "The crystal's structure or ground state is in some doubt; see the notes after the results.", "structure": {"cell": {"a": 6.238, "c": 3.979}, "sites": [["Ti", "4j", 0.1962, 0.3728, 0], ["Ga", "1a", 0, 0, 0], ["Ga", "1d", 0.5, 0.5, 0.5], ["Ga", "4k", 0.1042, 0.6826, 0.5]], "relaxed_in": "r²SCAN", "starting_structure": "a measured one from the Crystallography Open Database", "slab": {"atoms": 30, "thickness_A": 13.2, "surface_cell": {"a": 3.98, "b": 8.82, "gamma": 90.0}}}, "values": {"mean_surface_energy_J_per_m2": 1.67, "work_function_eV": [3.85, 4.39], "mean_tensile_surface_stress_averaged_over_directions_N_per_m": 2.0, "outer_atoms_move_out_from_slab_middle_A": [{"Ti": -0.24}, {"Ga": -0.05}]}, "ground_state": {"method": "r²SCAN", "program": "dft", "energy_above_hull_meV_per_atom": 0, "magnetic_order": "none"}, "notes_on_the_results": {"notes": ["The cut breaks 25.6 Ti–Ga (2.63 to 2.86 Å), 22.8 Ga–Ga (2.72 to 2.95 Å) and 8.5 Ti–Ti (2.90 to 2.92 Å) bonds per nm², for the two new faces together.", "Another cut of this face gives 1.71 J/m², as the mean of its two sides.", "The remaining notes are on the crystal's structure and ground state.", "Learned potentials relaxed some other structures of this formula and put them higher, and DFT didn't calculate them, so one may still be lower."]}, "run_times": {"this_property": ["The learned potential PET-OMat, first guess at the structure, which DFT may not use (10 atoms): 9 s on 4 vCPUs (Intel Xeon).", "The learned potential PET-OMat, screening and relaxations of candidate slabs, 3 runs (at most 112 atoms): from 52 s (1 face) to 3.3 min (14 faces) on 16 vCPUs (AMD EPYC), summing to 5.1 min.", "r²SCAN relaxation in a fixed cell, 5 runs (cell with vacuum): from 56 s (50 atoms, 20 k-points, 5 steps) to 2.4 min (60 atoms, 25 k-points, 6 steps) on 16 vCPUs, summing to 7.0 min.", "r²SCAN single point (50 atoms, 48 k-points, cell with vacuum): 5 s on one H100 GPU.", "r²SCAN single point, 4 runs: from 51 s (10 atoms, 1,470 k-points) to 2.5 min (30 atoms, 98 k-points, cell with vacuum) on 4 vCPUs (Intel Xeon), summing to 7.7 min.", "r²SCAN single point, 5 runs: from 33 s (10 atoms, 1,386 k-points) to 2.1 min (60 atoms, 49 k-points, cell with vacuum) on 16 vCPUs (AMD EPYC), summing to 6.1 min.", "Together these used 5.4 vCPU-hours and 5 s of an H100.", "These runs were for 5 cuts of its faces together."]}}